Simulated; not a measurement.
{"formula": "BaSr3Ca4", "space_group": "Immm", "property": "electric field gradients and quadrupole couplings", "method": {"name": "r²SCAN", "program": "dft", "known_error": "In our tests on 74 crystals, none a known magnet or with a U, 83 quadrupole couplings lay typically 10% from the measured ones, but small ones can be far off, and in four salts with nearly degenerate d orbitals Fe's Mössbauer splittings were mostly 1.6 to 3 times too large."}, "notes": ["The gradients are for atoms at rest. Vzz is the tensor's principal value of largest size. A coupling is the size of eQVzz/h, for the isotope's tabulated quadrupole moment Q (Stone, IAEA, INDC(NDS)-0833, 2021). A site's number counts its element's sites in the structure's order."], "caution": "Some of these results are doubtful; see the notes after them.", "values": {"sites": {"Ba": {"Vzz_1e21_V_per_m2": 5.09, "asymmetry": 0.18, "Vzz_axis": "along a (towards a neighbouring Ba)", "isotope": "137Ba", "quadrupole_coupling_size_MHz": 29.1, "highest_NQR_line_MHz": 14.6}, "Sr1": {"Vzz_1e21_V_per_m2": 2.36, "asymmetry": 0.27, "isotope": "87Sr", "quadrupole_coupling_size_MHz": 17.4, "highest_NQR_line_MHz": 2.88}, "Sr2": {"Vzz_1e21_V_per_m2": 1.95, "asymmetry": 0.6, "isotope": "87Sr", "quadrupole_coupling_size_MHz": 14.4, "highest_NQR_line_MHz": 2.32}, "Ca": {"Vzz_1e21_V_per_m2": 0.97, "asymmetry": 0.26, "isotope": "43Ca", "quadrupole_coupling_size_MHz": 0.961, "highest_NQR_line_MHz": 0.204}}}, "structure": {"cell": {"a": 3.95, "b": 13.428, "c": 15.306}, "sites": [["Ba", "2a", 0, 0, 0], ["Sr", "2c", 0.5, 0.5, 0], ["Sr", "4j", 0.5, 0, 0.2456], ["Ca", "8l", 0, 0.2498, 0.1326]], "relaxed_in": "r²SCAN", "starting_structure": "a calculated one from the Alexandria database"}, "ground_state": {"method": "r²SCAN", "program": "dft", "energy_above_hull_meV_per_atom": 82, "magnetic_order": "antiferromagnetic"}, "notes_on_the_results": {"notes": ["The run for the nuclei lost most of the crystal's weak moments, so its values aren't those of the magnetic state.", "At Sr1, Sr2 and Ca, a coarser mesh of k-points may change the gradient by up to a quarter, or by 0.04 × 10²¹ V/m² where it is small.", "The remaining notes are on the crystal's structure and ground state.", "Another structure of this formula, one from Alexandria in space group Pmn2_1, lies 79 meV per atom below the crystal.", "Only some starts reach its moments, and DFT often gives such a metal moments that the real one lacks, so this one's may not be real."]}, "run_times": {"this_property": ["r²SCAN single point with electric field gradients, 2 runs (16 atoms, spin-polarised): 4.2 min (126 k-points) and 6.9 min (264 k-points) on 16 vCPUs (Intel Xeon)."]}}